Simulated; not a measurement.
{"formula": "C14H14N2O3", "space_group": "P-1", "property": "orbital make-up of the electronic states", "method": {"name": "r²SCAN+rVV10, with Löwdin's projections of the states", "program": "our DFT code", "known_error": "In our tests on 61 crystals, our DFT code and VASP agreed within 0.05 eV on a centre and 1 point on a share nine times in ten, but another choice of orbitals often changes a share by 10 to 60% of itself, and typically moves a centre by 0.1 eV, or by 0.3 for an early metal's d and 0.7 for a metal's p."}, "notes": ["Our DFT code projects the states on free atoms' orbitals, made orthogonal by Löwdin's method, and our own script averages over energy, so counts and shares are approximate.", "A shell's centre is the mean energy of the middle 80% of its filled states, over all its element's atoms, and its marks are the means around their 10% and 90% points. Its count includes its share of the bonds, so a formally empty shell has one too.", "Energies are from the valence-band top, and states are counted down to −12 eV. A shell may have gaps between its marks, so its centre is a mean and needn't be a level. Weight in a distant band can pull a mark far out, and the centre too.", "The shares of the highest filled and the lowest empty state are means over any states that are degenerate with them. Those within 0.3 eV can differ, since a flatter band nearby can outweigh that state.", "The rest of the states lies in shells that aren't named, such as most elements' outer s, or in no orbital, as between the atoms.", "The remaining notes are on the crystal's structure and ground state.", "In a crystal of molecules, the gap in r²SCAN+rVV10 was typically 35 to 45% narrower than by G₀W₀ in our tests."], "caution": "Some of these results are doubtful; see the notes after them.", "values": {"filled_shells": {"C 2p": {"electrons_per_atom": 2.7, "centre_eV": -5.28, "lower_mark_eV": -9.5, "upper_mark_eV": -1.5}, "H 1s": {"electrons_per_atom": 0.7, "centre_eV": -5.85, "lower_mark_eV": -10.3, "upper_mark_eV": -2.7}, "O 2p": {"electrons_per_atom": 4.6, "centre_eV": -3.39, "lower_mark_eV": -7.2, "upper_mark_eV": -0.8}, "N 2p": {"electrons_per_atom": 3.5, "centre_eV": -5.47, "lower_mark_eV": -10.7, "upper_mark_eV": -0.6}}, "shares_within_0.3_eV_of_the_valence_band_top_percent": {"C 2p": 41, "N 2p": 33, "O 2p": 18, "H 1s": 7, "the rest": 2}, "shares_within_0.3_eV_of_the_conduction_band_bottom_percent": {"C 2p": 77, "O 2p": 14, "N 2p": 5, "H 1s": 1, "the rest": 3}, "shares_of_the_highest_filled_state_percent": {"C 2p": 40, "N 2p": 33, "O 2p": 18, "H 1s": 7, "the rest": 2}, "shares_of_the_lowest_empty_state_percent": {"C 2p": 79, "O 2p": 14, "N 2p": 4, "H 1s": 1, "the rest": 3}}, "structure": {"cell": {"a": 6.948, "b": 7.369, "c": 12.016, "alpha": 85.42, "beta": 82.29, "gamma": 68.67}, "sites": [["C", "2i", 0.139, 0.1561, 0.0147], ["C", "2i", 0.199, 0.988, 0.1965], ["C", "2i", 0.2185, 0.3222, 0.1597], ["C", "2i", 0.2248, 0.5369, 0.4472], ["C", "2i", 0.2343, 0.9891, 0.3135], ["C", "2i", 0.2352, 0.8377, 0.3855], ["C", "2i", 0.2519, 0.6347, 0.5434], ["C", "2i", 0.2597, 0.8167, 0.5056], ["C", "2i", 0.2675, 0.5713, 0.6543], ["C", "2i", 0.2743, 0.2347, 0.9303], ["C", "2i", 0.2852, 0.9406, 0.5788], ["C", "2i", 0.2912, 0.6955, 0.7286], ["C", "2i", 0.3008, 0.8767, 0.6907], ["C", "2i", 0.3558, 0.3882, 0.069], ["H", "2i", -0.0238, 0.2525, 0.0149], ["H", "2i", 0.0632, 0.4363, 0.1693], ["H", "2i", 0.1535, 0.0114, 0.9921], ["H", "2i", 0.1912, 0.6551, 0.2774], ["H", "2i", 0.2111, 0.2623, 0.8496], ["H", "2i", 0.249, 0.1138, 0.3479], ["H", "2i", 0.2623, 0.429, 0.6815], ["H", "2i", 0.2834, 0.3011, 0.2393], ["H", "2i", 0.2902, 0.0826, 0.5505], ["H", "2i", 0.3017, 0.6497, 0.8163], ["H", "2i", 0.3196, 0.9705, 0.7503], ["H", "2i", 0.3599, 0.5281, 0.0895], ["H", "2i", 0.4341, 0.1285, 0.9194], ["H", "2i", 0.5151, 0.2795, 0.0618], ["O", "2i", 0.1697, 0.8481, 0.1586], ["O", "2i", 0.2174, 0.3746, 0.4432], ["O", "2i", 0.278, 0.4144, 0.9631], ["N", "2i", 0.2008, 0.1435, 0.1271], ["N", "2i", 0.2114, 0.6694, 0.3579]], "relaxed_in": "r²SCAN+rVV10", "starting_structure": "a measured one from the Crystallography Open Database"}, "ground_state": {"method": "r²SCAN+rVV10", "program": "our DFT code", "energy_above_hull_meV_per_atom": 192, "magnetic_order": "none"}, "notes_on_the_results": {"notes": ["What a shell has below the lowest energy that is counted, as in the 2s bands of N, O and F, is left out, so its count can be short. That limit may run through a band here, so the marks and centres of H 1s and N 2p may depend on it.", "The remaining notes are on the crystal's structure and ground state.", "Its volume ends 9% smaller than in the measured structure from which it began. The calculation leaves out thermal and zero-point expansion."]}, "run_times": {"this_property": ["Our DFT code, r²SCAN+rVV10 single point with density of states (66 atoms, 48 k-points, 360-point k-mesh for the density of states): 2.1 min on 16 vCPUs (AMD EPYC)."]}}